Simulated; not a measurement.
{"reaction": "[GaF3]2 → 2 GaF3", "what": "Splitting the dimer of gallium trifluoride, in the gas", "about": "Each species is calculated as one uncharged molecule in vacuum, in its lowest form found, whatever its form in a real solid, liquid or vapour. Molecules are chosen to fill series, and some have never been made.", "series": ["Splitting the dimer of MF3, in the gas", "Splitting the dimer of GaZ3, in the gas"], "method": {"program": "The DFT code, in Gaussian basis sets, with all electrons and scalar relativity (X2C).", "structures": "Shapes, conformers and spins were searched with the learned potential OrbMol-v2. The lowest few of each spin were then relaxed in PBE0-D3(BJ), which also gave the harmonic vibrations. That used x2c-TZVPPall on C and H, and the energies' basis on other atoms.", "energies": "Single points on those structures, each with a search for lower electronic states, in x2c-TZVPPall (quadruple zeta from K on) with added diffuse functions, and with no counterpoise correction. Open shells are unrestricted, and so is a singlet where that lowers it. Each species has the spin that is lowest in ωB97M-V, which is the main method. ωB97M(2) is a double hybrid.", "CCSD(T)": "On restricted Hartree–Fock orbitals, in x2c-TZVPPall, plus MP2's change on going to x2c-QZVPPall with added diffuse functions. Hf to Hg instead have cc-pwCVTZ-PP and cc-pwCVQZ-PP, with core potentials. The valence is correlated, with any shells just under it, and the rest is frozen. It isn't extrapolated to a complete basis.", "thermal_terms": "An ideal gas at 1 bar, of rigid rotors with PBE0-D3(BJ)'s unscaled harmonic vibrations. The entropy of modes under about 100 cm⁻¹ is damped by Grimme's formula. Only one conformer counts, so entropies and free energies of floppy molecules are rough. All the methods share these terms, and the spin–orbit shift.", "charges_and_bond_orders": "Intrinsic charges and spin populations come from the DFT code's own form of intrinsic atomic orbitals, and bond orders are Wiberg–Mayer indices in similar orbitals.", "spin_orbit_coupling": "Only degenerate radicals' first-order lowering is counted, from their PBE0 orbitals, or for a free atom from the DFT code's built-in PBE atom."}, "check_against_measurements": "On 20 measured enthalpies of splitting dimers (halides of Li, Na, K, Al, Ga, In, Sn and Fe, and Al2Me6), ωB97M-V is off by a mean of 5 kJ/mol (3.1%), and passes the marks that were set beforehand. Its changes between like molecules are 14% off, and 28 of the 28 clear ones have the right sign. The other methods' mean errors are PBE0-D3(BJ) 3.7%, r²SCAN-D4 3.7%, ωB97M(2) 2.9%, CCSD(T) 1.5% on 12. CCSD(T)'s leaves out 2 cases with a free Cu atom or opposed spins, withheld by a rule made after this check showed that such values can be far off.", "check_of_the_search": "Of 139 random reactions that were searched again, with 2.5 times the effort and other random starts, 0 of 263 species and 2 of 32 saddles came out over 4 kJ/mol lower. The largest fall in a barrier was 41 kJ/mol (13%). The reaction enthalpies moved by a mean of 0.1 kJ/mol (0.04%). That leaves out 1 whose repeat hadn't ended.", "products_less_reactants": {"enthalpy_at_298_K_kJ_per_mol": {"ωB97M-V": 168.2, "PBE0-D3(BJ)": 160.0, "r²SCAN-D4": 175.0, "ωB97M(2)": 167.3, "CCSD(T)": 173.2}, "agreement": "The 5 values agree on its sign. They span 15 kJ/mol, or 9% of ωB97M-V's.", "its_parts_kJ_per_mol": {"ωB97M-V electronic energy": 173.2, "spin–orbit shift": 0.0, "PBE0-D3(BJ) zero-point energy": -5.0, "heating to 298 K": 0.1}, "PBE0-D3(BJ)_entropy_at_298_K_J_per_mol_K": 166, "ωB97M-V_Gibbs_energy_at_1_bar_kJ_per_mol": {"298 K": 119, "500 K": 84, "700 K": 50}, "D3(BJ)_dispersion's_part_of_PBE0's_value_kJ_per_mol": 6.5}, "ceilings_on_the_rate": {"method": "A rough ceiling, as no path was searched: the equilibrium constant, times the rate at which the two products would rejoin if every collision of hard spheres 5 Å across did so, and at most kT/h. A barrier to rejoining, a change of spin or the need to line up makes the real rate lower, perhaps by powers of ten. It's the forward rate alone, in the high-pressure limit, so a small molecule at a reactor's pressure can be far slower, and a surface far faster. The rates aren't checked against measurements, and an error of 10 kJ/mol changes one 8-fold at 300 °C. The methods share their entropies, whose error can be tenfold too, and isn't in the spread.", "200 °C": {"log10_of_the_rate_per_s": {"ωB97M-V": -0.4, "PBE0-D3(BJ)": 0.5, "r²SCAN-D4": -1.1, "ωB97M(2)": -0.3, "CCSD(T)": -0.9}, "spread_across_methods_in_powers_of_ten": 1.7, "in_ωB97M-V": {"set_by": "the products' parting", "ΔH_kJ_per_mol": 165, "log10_of_the_prefactor_of_exp(−ΔH/RT)_per_s": 17.9}}, "300 °C": {"log10_of_the_rate_per_s": {"ωB97M-V": 2.8, "PBE0-D3(BJ)": 3.6, "r²SCAN-D4": 2.2, "ωB97M(2)": 2.9, "CCSD(T)": 2.4}, "spread_across_methods_in_powers_of_ten": 1.4, "in_ωB97M-V": {"set_by": "the products' parting", "ΔH_kJ_per_mol": 164, "log10_of_the_prefactor_of_exp(−ΔH/RT)_per_s": 17.8}}, "400 °C": {"log10_of_the_rate_per_s": {"ωB97M-V": 5.1, "PBE0-D3(BJ)": 5.7, "r²SCAN-D4": 4.6, "ωB97M(2)": 5.2, "CCSD(T)": 4.7}, "spread_across_methods_in_powers_of_ten": 1.2, "in_ωB97M-V": {"set_by": "the products' parting", "ΔH_kJ_per_mol": 162, "log10_of_the_prefactor_of_exp(−ΔH/RT)_per_s": 17.7}}}, "species": [{"species": "[GaF3]2", "name": "gallium trifluoride dimer", "formula": "F6Ga2", "spin": "singlet", "starts_relaxed": {"by the learned potential": 40, "by DFT, until clearly higher": 3}, "in_PBE0-D3(BJ)": {"bonds_to_the_centre": [{"ligand": "F", "count": 4, "distances_Å": {"Ga–F": 1.713}, "bond_order": 0.74, "relaxed_force_constant_N_per_m": 478, "ligand's_intrinsic_charge_e": -0.53}, {"ligand": "F", "count": 2, "binds": "bridging", "distances_Å": {"Ga–F": [1.897, 1.897]}, "sum_of_those_bonds'_orders": 0.79, "ligand's_intrinsic_charge_e": -0.5}], "angles_degrees": {"F–Ga–F": [80, 110, 127]}, "distance_between_the_centres_Å": 2.907, "bond_order_between_the_centres": 0.02, "centre's_charge_e": {"intrinsic": 1.57, "Bader": 2.12}, "dipole_moment_D": 0.0, "highest_filled_level_eV": -11.96, "orbital_gap_eV": 9.28, "zero_point_energy_kJ_per_mol": 38.1, "entropy_at_298_K_J_per_mol_K": 419, "strongest_harmonic_infrared_bands_[cm⁻¹,km/mol]": [[170, 126], [454, 118], [494, 228], [693, 89], [778, 205]], "atoms_Å": "Ga 0.000 0.000 0.000; F 0.494 0.745 1.461; F -1.317 -1.319 0.351; F 1.018 -0.508 -1.280; Ga -2.852 -0.445 -0.341; F -3.869 0.063 0.940; F -1.535 0.873 -0.694; F -3.348 -1.190 -1.802"}}, {"species": "GaF3", "name": "gallium trifluoride", "formula": "F3Ga", "spin": "singlet", "starts_relaxed": {"by the learned potential": 16, "by DFT, until clearly higher": 3}, "in_PBE0-D3(BJ)": {"bonds_to_the_centre": [{"ligand": "F", "count": 3, "distances_Å": {"Ga–F": 1.715}, "bond_order": 0.74, "relaxed_force_constant_N_per_m": 473, "ligand's_intrinsic_charge_e": -0.54}], "angles_degrees": {"F–Ga–F": [120]}, "centre's_charge_e": {"intrinsic": 1.61, "Bader": 2.08}, "dipole_moment_D": 0.01, "highest_filled_level_eV": -11.87, "orbital_gap_eV": 9.35, "zero_point_energy_kJ_per_mol": 16.5, "entropy_at_298_K_J_per_mol_K": 292, "strongest_harmonic_infrared_bands_[cm⁻¹,km/mol]": [[185, 59], [200, 58], [757, 224]], "atoms_Å": "Ga 0.000 0.000 0.000; F 0.340 1.024 -1.333; F 1.216 -0.320 1.166; F -1.557 -0.701 0.165"}}], "notes_on_the_results": {"remarks": ["The dimer is bridged by 2 F."]}, "run_times": ["search over shapes, conformers and spins, with the learned potential OrbMol-v2, 2 runs (4 to 8 atoms): 24 to 49 s each on 4 vCPUs (AMD EPYC, Intel Xeon).", "PBE0-D3(BJ) relaxations and vibrations, in the DFT code, 2 runs (4 to 8 atoms): 49 to 457 s each on 4 vCPUs (AMD EPYC).", "single points in four functionals, with PBE0's charges and bond orders, in the DFT code, 2 runs (4 to 8 atoms): 14 to 46 s each on 4 vCPUs (AMD EPYC).", "CCSD(T) in a triple-zeta basis, and MP2 in a quadruple-zeta one, in the DFT code (8 atoms): 72 s on 16 vCPUs (AMD EPYC).", "CCSD(T) in a triple-zeta basis, and MP2 in a quadruple-zeta one, in the DFT code (4 atoms): 7 s on 8 vCPUs (AMD EPYC)."]}